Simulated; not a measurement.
{"fragment": "SiH4", "formula": "SiH4", "covered_by": "(Cp)*, 3 in the cell, or 1.9 a nm²", "abbreviations": {"Cp": "cyclopentadienyl, C5H5"}, "face": "NiSi(111)", "about": "Part of a network of reactions for the thermal atomic layer deposition of NiSi on itself. The slab was cut from the crystal at rev-vdW-DF2's lattice (a = 5.156, b = 3.364, c = 5.600 Å), and is 8.2 Å thick, with its lowest 57% of atoms held and Ni and Si outermost. In rev-vdW-DF2 it had the lowest surface energy, by only 1 to 3%, of 39 endings of 9 low-index faces that aren't polar, each in its smallest cell, at chemical potentials midway between those of the film's equilibria with its two neighbouring solids. In rev-vdW-DF2's tests of this slab with Cl, CO and an adatom, a finer k-mesh than the energies' moved an energy of adsorption by up to 0.01 eV (0.8%), a wider cell (where the site was the same) by 0.009 eV (0.7%), and more held layers by 0.03 eV (2.3%), where the percentages are of those energies' mean size.", "method": "Plane-wave PAW DFT in our DFT code. rev-vdW-DF2 made the structures and vibrations, from starts that learned potentials proposed, and r²SCAN+rVV10, optB88-vdW and RPBE are single points on those structures. optB88-vdW is close kin to rev-vdW-DF2, so their agreement shows little. RPBE has no dispersion, so it binds large fragments too weakly, to the slab and to each other. A star marks what is adsorbed. Energies are electronic, with no zero-point energy unless they say so. PET-MAD ran with D3 dispersion. The slab is Ni56Si64, with its lowest 68 atoms held, in a cell of 1.54 nm² by 27.5 Å, with a dipole correction. Its k-mesh is 2×2 shifted for structures and 3×3 shifted for energies, which are extrapolated from a Gaussian smearing of 0.2 eV. Each energy had a search for lower electronic states. rev-vdW-DF2's also tested for a magnet, and the other methods have spin only where it found one. In a bond or a structure the slab's atoms are marked (s) and the layer's (l), and z is from the slab's highest atom under the layer alone. Atoms count as bonded within 1.22 times the sum of their covalent radii plus 0.1 Å, and hollows of different stacking aren't told apart. Wavenumbers are with the slab held still, so by the reduced mass the stretch of a bond to one of its atoms is too low, by up to about half where that atom is much the lighter. The layer is held still too, so the stretch of a heavy atom's bond to one of its light atoms can be several times too low. The layer's copies are spectators, and whatever the equation names is added to them. Every structure has that same count, which stay whole on the slab but are arranged anew, and its energy is taken against the layer alone, as its own search arranged it, which needn't be the lowest way. What is added can squeeze the spectators into the rest of a small cell, which can cost more than on a wide face at this coverage. Only a metal atom that is added, bare or in a complex, may bond to spectators, and not if one of its ligands is their like. Any other bond to one counts as another species, and so as another step. Whether such a layer would form, or last at a process's temperature, isn't tested here.", "the_layer_alone_in_rev-vdW-DF2": {"copies_by_their_bonds": {"C to 1 Si (×3)": 3}}, "known_errors": ["Against 9 binding energies of H, O and small molecules on Ru, Rh and Ir, derived from measurements, the mean absolute error was 0.33 eV (29% of the mean size) in rev-vdW-DF2, 0.49 (43%) in r²SCAN+rVV10, 0.33 (29%) in optB88-vdW and 0.29 (25%) in RPBE. In rev-vdW-DF2, all of them were too strong. RPBE's error is mostly that of NH₃ and two alkanes, which it binds too weakly or not at all. In rev-vdW-DF2, 7 differences between them of over 0.2 eV (0.61 on average) were 25% off, and 100% had the right sign. So rev-vdW-DF2 missed our pass mark (0.2 eV and 25%, with differences under 50% off and 85% right in sign). Trends between faces are barely tested. No measured case had a halogen, a precursor or a large ligand, or was on Mo or a compound.", "That check is of clean faces. Among spectators only two values were checked, water's binding among O on Ru and CO's barrier to burning among O on Rh (with 0.44 of a layer, against the measured 0.5), and the mean absolute error was 0.18 eV (20% of the mean size) in rev-vdW-DF2, 0.33 (37%) in r²SCAN+rVV10, 0.18 (21%) in optB88-vdW and 0.27 (30%) in RPBE. These are too few for a pass.", "A lower arrangement may exist. A fragment that is no step's reactant has seldom had such a start.", "Of 161 random states and tops on covered faces, a search twice as long from another seed found one lower by over 0.1 eV for 29 (18%), by 1.12 eV at most, and only a higher one for 25. It found one for 1 of the 2 that had none.", "In 14 random cases with no spin in the narrower cells, VASP's r²SCAN+rVV10 gave the saddles' heights over their two ends within 0.008 eV of this program's on average (1.0% of their mean size), and 0.04 eV at worst."], "search": "The learned potential PET-MAD relaxed 56 starts, and then 48 changes to the lowest. The starts brought the free molecule down onto the layer or into a hole in it, or took its poses from the clean face, so a lower form may lie behind a barrier. Some were set aside, as it broke up (1 start). Another learned potential relaxed the lowest again. DFT relaxed 5 of the proposed structures.", "reaction": "SiH4(g) → SiH4*", "its_energy_eV": {"covered": {"rev-vdW-DF2": -0.27, "r²SCAN+rVV10": -0.24, "optB88-vdW": -0.39, "RPBE": 0.05, "range": "0.44 eV, 185% of their mean size (0.15 eV without RPBE)", "signs": "differ, but only by RPBE's"}, "clean": {"rev-vdW-DF2": -0.27, "r²SCAN+rVV10": -0.28, "optB88-vdW": -0.31, "RPBE": 0.13}}, "rise_from_the_clean_face_eV": {"rev-vdW-DF2": 0.01, "r²SCAN+rVV10": 0.04, "optB88-vdW": -0.08, "RPBE": -0.08, "range": "0.12 eV, of values near zero (0.12 eV without RPBE)", "signs": "differ"}, "in_rev-vdW-DF2": {"bonded": "it lies clear of the slab", "bonded_on_the_clean_face": "no bond to the slab", "bonds_to_the_slab_Å": "none, and the nearest contact is 3.34 Å", "own_bonds_Å": {"Si1–H2": 1.49, "Si1–H3": 1.49, "Si1–H4": 1.49, "Si1–H5": 1.49}, "bader_charge_e": -0.03, "bader_charges_e": {"Si1": 2.61, "H2": -0.66, "H3": -0.66, "H4": -0.66, "H5": -0.66}, "work_function_eV": {"the_layer_alone": 3.72, "with_it": 3.89}, "wavenumbers_cm-1": "38 46 65 87 133 166 862 877 881 936 939 2150 2158 2163 2176", "to_the_nearest_spectators_Å": ["H2–H(l) 2.51", "Si1–H(l) 3.29", "Si1–H(l) 3.60"], "structure_Å": "Si1 0.00 0.00 3.42; H2 -1.19 0.55 2.70; H3 -0.19 0.19 4.89; H4 1.22 0.73 2.98; H5 0.14 -1.45 3.12; H(l) -3.61 1.14 2.97; H(l) -0.26 3.07 2.25; H(l) -2.24 -2.63 2.41"}, "notes": ["Some of the clean face's values are from a cell of another width."], "run_times": ["a search for a fragment's layers with the learned potential PET-MAD (200 atoms): 3,803 s on 16 vCPUs (AMD EPYC).", "anneals by molecular dynamics, and relaxations with a learned potential, and not DFT (150 atoms): 98 s on one shared H100.", "relaxations with a learned potential, and not DFT, 2 runs (150 to 155 atoms): 2 to 3 s each on one shared H100.", "rev-vdW-DF2 relaxation of a slab in our DFT code, 9 runs (150 to 155 atoms): 101 to 779 s each on 16 vCPUs (AMD EPYC, Intel Xeon).", "rev-vdW-DF2 single point on a slab in our DFT code, with a search for lower electronic states, 4 runs (150 to 155 atoms): 179 to 2,950 s each on 16 vCPUs (AMD EPYC, Intel Xeon).", "a search for a fragment's poses with the learned potential PET-MAD (125 atoms): 537 s on 16 vCPUs (Intel Xeon).", "a search for a fragment's poses among spectators with the learned potential PET-MAD (155 atoms): 1,165 s on 16 vCPUs (Intel Xeon).", "r²SCAN+rVV10 single point on a slab in our DFT code, with a search for lower electronic states, 3 runs (150 to 155 atoms): 307 to 1,201 s each on 16 vCPUs (AMD EPYC, Intel Xeon).", "optB88-vdW single point on a slab in our DFT code, with a search for lower electronic states, 3 runs (150 to 155 atoms): 72 to 629 s each on 16 vCPUs (AMD EPYC, Intel Xeon).", "RPBE single point on a slab in our DFT code, with a search for lower electronic states, 3 runs (150 to 155 atoms): 64 to 284 s each on 16 vCPUs (AMD EPYC, Intel Xeon).", "rev-vdW-DF2 force constants of an adsorbate by finite differences in our DFT code (155 atoms): 2,923 s on 16 vCPUs (Intel Xeon).", "rev-vdW-DF2 relaxation with a molecule's height held in our DFT code, with the learned potential PET-MAD choosing the steps, 2 runs (155 atoms): 249 to 747 s each on 16 vCPUs (AMD EPYC, Intel Xeon)."]}